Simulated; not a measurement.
{"formula": "NbSe3", "space_group": "Cmcm", "property": "one free layer's structure and bands, and the energy to peel it off the crystal", "method": {"name": "r²SCAN+rVV10", "program": "dft", "known_error": "In our tests its exfoliation energies lay within the wide scatter of measurements for three crystals and 35% under the one measurement for a fourth, and of gapless layers only graphene has been compared, whose work function it put 0.3 eV too low."}, "notes": ["The layer's values leave out spin–orbit coupling.", "The shortest contact between the crystal's layers is Se–Se.", "The layer was relaxed with about 14 Å of vacuum between its images, keeping its symmetry, and wasn't tested for distortions or unstable vibrations. Its cell is converged to about 0.3% by its stress, with any steps made between relaxations in fixed cells.", "The space group and the ground state are the bulk crystal's, as are the sizes of the errors in the later notes, though their warnings about the method hold for the layer too."], "caution": "Some of these results are doubtful; see the notes after them.", "values": {"exfoliation_energy_meV_per_Å2": 24.8, "exfoliation_energy_meV_per_atom": 57, "exfoliation_energy_from_a_better_stacking_meV_per_Å2": 26.8, "layer_band_gap_eV": 0.0, "layer_states_at_fermi_level_per_eV_per_atom": 0.32, "layer_work_function_eV": 4.79, "layer_magnetic_order": "none", "layer_thickness_between_outermost_nuclei_Å": 6.16, "layer_strain_when_freed_percent": {"least": -0.2, "greatest": 0.0}, "layer_spacing_in_the_crystal_Å": 9.38, "shortest_contact_between_layers_Å": 3.68}, "structure": {"free_layer": {"layer_group_in_its_standard_setting": "pmmn", "cell": {"a": 3.481, "b": 5.276, "gamma": 90.0}, "columns": ["element", "x", "y", "height_Å"], "atoms": [["Nb", 0.25, 0.75, -1.538], ["Nb", 0.75, 0.25, 1.538], ["Se", 0.75, 0.5091, -3.078], ["Se", 0.75, 0.9909, -3.078], ["Se", 0.25, 0.25, -0.455], ["Se", 0.75, 0.75, 0.455], ["Se", 0.25, 0.0091, 3.078], ["Se", 0.25, 0.4909, 3.078]], "relaxed_in": "r²SCAN+rVV10"}, "bulk_crystal": {"cell": {"a": 5.287, "b": 18.77, "c": 3.48}, "sites": [["Nb", "4c", 0, 0.1679, 0.25], ["Se", "4c", 0, 0.7257, 0.25], ["Se", "8g", 0.2415, 0.9136, 0.25]], "relaxed_in": "r²SCAN+rVV10", "starting_structure": "a calculated one from the Alexandria database"}}, "ground_state": {"method": "r²SCAN+rVV10", "program": "dft", "energy_above_hull_meV_per_atom": 33, "magnetic_order": "none"}, "notes_on_the_results": {"notes": ["By an estimate from runs of rigid layers, the crystal would gain 2.1 meV/Å² by sliding its layers to another stacking.", "The remaining notes are on the crystal's structure and ground state.", "The crystal lies 33 meV per atom above another structure of this formula, a measured one (COD 1009037) in space group P2_1/m."]}, "run_times": {"this_property": ["r²SCAN+rVV10 single point, 25 runs (8 atoms): from 12 s to 40 s (both of those: 1,232 k-points) on 16 vCPUs (AMD EPYC), summing to 12 min.", "r²SCAN+rVV10 single point, 2 runs (8 atoms, 176 k-points, cell with vacuum): 23 s each on 4 vCPUs (AMD EPYC).", "r²SCAN+rVV10 relaxation in a fixed cell, 4 runs (8 atoms, 176 k-points, cell with vacuum): from 13 s (4 steps) to 18 s (6 steps) on 16 vCPUs (AMD EPYC), summing to 61 s.", "r²SCAN+rVV10 single point with band energies (8 atoms, 176 k-points, bands at 144 k-points, cell with vacuum): 13 s on 16 vCPUs (AMD EPYC).", "Together these used 3.6 vCPU-hours."]}}